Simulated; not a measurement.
{"formula": "MnF2", "space_group": "P4_2/mnm", "property": "relaxed structure and ground state", "method": {"name": "OFR2", "program": "VASP 6.6.1", "in_general": "The crystal is relaxed with density functional theory in VASP, a plane-wave PAW code, using OFR2, a meta-GGA functional that takes the density's Laplacian in place of the orbitals' kinetic energy, with spin. DFT starts from a learned potential's guess (PET-MAD or PET-OMat) where that lies near the starting structure, and from the starting structure too where the guess goes far. A few collinear magnetic orders are tried wherever a moment survives, and the relaxation keeps the starting symmetry unless such an order lowers it. All this is at 0 K, for perfectly ordered crystals, without zero-point energy, spin–orbit coupling, a Hubbard U or long-range dispersion forces. VASP gives the energies, forces and stresses, and our own optimiser moves the atoms and the cell, with the stress corrected for the finite cutoff. In our tests 14 of 17 magnets with up to four atoms gave a result, for 4 to 38 core-hours each, and most larger ones hadn't after three hours on 16 CPUs. Its stress missed its energy's slope by enough to move the volumes of elemental H, Mn and Fe by 4 to 5%, and its forces on Zr were noisy by up to 0.08 eV/Å. Two elements that it doesn't take here converged in it to energies that seem too low by over 0.1 eV per atom, and a compound could do the same.", "caveats": ["In our tests this functional took one or more elements, which it isn't run on, to energies that seem too low by over 0.1 eV per atom. A compound could do the same."]}, "values": {"volume_Å3_per_atom": 12.8, "density_g_per_cm3": 4.02, "formation_energy_eV_per_atom": -2.372, "band_gap_eV": 2.16, "least_direct_gap_eV": 2.22, "magnetic_order": "antiferromagnetic", "net_spin_moment_μB_per_formula_unit": 0.0, "largest_atomic_spin_moment_μB": 4.13}, "structure": {"cell": {"a": 4.838, "c": 3.281}, "sites": [["Mn", "2a", 0, 0, 0], ["F", "4f", 0.3037, 0.3037, 0]], "relaxed_in": "OFR2", "starting_structure": "a measured one from the Crystallography Open Database", "before_relaxation": {"space_group": "P4_2/mnm", "cell": {"a": 4.874, "c": 3.311}, "sites": [["Mn", "2a", 0, 0, 0], ["F", "4f", 0.3053, 0.3053, 0]]}}, "measured": ["Measured at an unlisted temperature: a = 4.874 Å and c = 3.311 Å (Baur and Khan, Acta Crystallographica B, 1971; COD 9007535). The relaxed volume is 2.4% smaller. In the measured cell, the relaxed fractional coordinates put every atom within 0.02 Å of its measured place."], "notes_on_the_results": {"notes": ["Relaxed MnF₂: space group P4_2/mnm, 6 atoms in the primitive cell, 12.80 Å³ per atom, 4.02 g/cm³", "Neighbours: Mn has 6 F (2 at 2.08 and 4 at 2.12 Å) [MnF₆ octahedron, angles 79 to 101°]. F has 3 Mn (1 at 2.08 and 2 at 2.12 Å). The shortest Mn–Mn distance is 3.28 Å.", "Formation energy: −2.372 eV per atom, from antiferromagnetic γ-Mn (space group I4/mmm, not its usual form) and F₂ molecules.", "Magnetism: antiferromagnetic, with no net moment. Spins are parallel out to 3.28 Å, and opposed in all of the Mn–Mn pairs at 3.79 Å and in none at 4.84 Å. The spins form alternating (100) layers, 2.4 Å apart. The moments within atomic spheres, whose radii are about 0.4 of each atom's shortest bond and so grow with it, are Mn ±4.13, F ±0.03 μB.", "This is the lowest state found from nine collinear starts. On the structure relaxed from parallel spins, rougher runs with fewer k-points give the states these energies in meV per Mn, by the share of Mn–Mn pairs that are opposed: this order (none at 3.30 Å, all at 3.80 Å and none at 4.85 Å), −50; all at 3.30 Å, half at 3.80 Å and all at 4.85 Å, −43; half at 3.30 Å, 3/4 at 3.80 Å and none at 4.85 Å, −41; all at 3.30 Å, half at 3.80 Å and half at 4.85 Å, −31; parallel, 0. With each relaxed and with the full k-points, this state lies 52 meV per Mn below parallel spins. The list leaves out further states, from −30 up.", "Band gap (OFR2): 2.16 eV, indirect, from X to Γ. The least direct gap is 2.22 eV, at Γ."]}, "run_times": {"this_calculation": ["VASP, OFR2 single point, 14 runs (spin-polarised): from 45 s (6 atoms, 54 k-points, light settings) to 9.3 min (12 atoms, 64 k-points, light settings) on 4 vCPUs, summing to 52 min.", "The learned potential PET-OMat, finite-difference Hessian to precondition DFT's relaxation, 3 runs (6 atoms): 9 to 11 s each on 4 vCPUs, summing to 31 s.", "VASP, OFR2 relaxation (6 atoms, 54 k-points, spin-polarised, 3 steps): 2.4 min on 4 vCPUs (Intel Xeon).", "VASP, OFR2 relaxation, 2 runs (6 atoms, spin-polarised, 3 steps): 1.7 min (72 k-points) and 1.8 min (175 k-points) on 16 vCPUs (Intel Xeon).", "VASP, OFR2 single point with band energies (6 atoms, 250 k-points, bands at 194 k-points, spin-polarised): 3.8 min on 16 vCPUs (AMD EPYC).", "Together these used 5.6 vCPU-hours."]}}